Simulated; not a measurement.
{"formula": "TiFeSi", "space_group": "Amm2", "property": "surface energy and work function", "of": {"face": "(0 1 1)", "termination": "Ti, with Si at 0.40 Å beneath it as cut"}, "method": {"name": "r²SCAN on a slab", "program": "dft", "known_error": "In our r²SCAN tests on four faces of Fe and Ni, work functions were 0.25 to 1.0 eV too low, and Fe's mean surface energy matched measurement; other magnets' are untested."}, "notes": ["The slab was started in the crystal's magnetic order, and no other was tried at the face.", "The surface stress is rough: in our test on one face of a metal, it went from 0.8 to 1.9 N/m with the mesh and the thickness.", "The moments are sizes, for each element's outermost atoms, however deep those lie. Each is within a sphere whose radius is about 0.4 of its atom's shortest bond, so a change in that bond at the face changes the value by that alone.", "The cut breaks 18.7 Ti–Fe (2.71 to 2.75 Å), 18.7 Ti–Si (2.56 Å), 18.7 Ti–Ti (3.35 to 3.38 Å) and 9.3 Fe–Si (2.43 Å) bonds per nm², for the two new faces together.", "The slab is bare and stoichiometric. A learned potential (PET-OMat) chose its cut and starting positions, from which r²SCAN relaxed it. A reconstruction may have been missed, and no other thickness was tried.", "The remaining notes are on the crystal's structure and ground state.", "A non-collinear magnetic order, of which none was calculated, may be lower.", "r²SCAN can give a metal moments that are too large, or that the real one lacks, and can choose the wrong order."], "structure": {"cell": {"a": 3.334, "b": 11.167, "c": 6.374}, "sites": [["Ti", "2a", 0, 0, 0], ["Ti", "4d", 0, 0.2038, 0.3875], ["Fe", "2b", 0.5, 0, 0.3347], ["Fe", "4e", 0.5, 0.1276, 0.7146], ["Si", "2a", 0, 0, 0.5903], ["Si", "4e", 0.5, 0.1663, 0.0894]], "relaxed_in": "r²SCAN", "starting_structure": "a measured one from the Crystallography Open Database", "slab": {"atoms": 72, "thickness_A": 11.1, "surface_cell": {"a": 6.67, "b": 12.86, "gamma": 90.0}}}, "values": {"surface_energy_J_per_m2": 2.76, "work_function_eV": 4.0, "tensile_surface_stress_averaged_over_directions_N_per_m": 2.3, "outer_atoms_move_out_from_slab_middle_A": {"Ti": -0.11}, "moment_within_spheres_of_topmost_atoms_μB": {"Fe": 2.51}, "their_moment_within_spheres_in_the_crystal_μB": {"Fe": 1.84}}, "ground_state": {"method": "r²SCAN", "program": "dft", "energy_above_hull_meV_per_atom": 0, "magnetic_order": "antiferromagnetic"}, "notes_on_the_results": {"notes": ["The remaining notes are on the crystal's structure and ground state.", "The crystal's structure is within 0.1 Å of space group P-62m.", "The crystal's relaxation began in space group Ima2 with 18 atoms in the primitive cell, and ended within 0.03 Å of the higher symmetry of space group Amm2."]}, "run_times": {"this_property": ["The learned potential PET-OMat, first guess at the structure, which DFT may not use (36 atoms): 16 s on 4 vCPUs (Intel Xeon).", "The learned potential PET-OMat, screening and relaxations of candidate slabs, 4 runs: from 55 s (at most 96 atoms, 1 face) to 2.2 min (at most 96 atoms, 5 faces) on 16 vCPUs, summing to 5.8 min.", "r²SCAN relaxation in a fixed cell, 3 runs (spin-polarised, cell with vacuum): from 76 s (36 atoms, 36 k-points, 5 steps) to 9.2 min (108 atoms, 16 k-points, 6 steps) on 16 vCPUs (AMD EPYC), summing to 16 min.", "r²SCAN single point, 6 runs (spin-polarised): from 2.0 min (36 atoms, 81 k-points, cell with vacuum) to 9.9 min (108 atoms, 30 k-points, cell with vacuum) on 16 vCPUs (AMD EPYC), summing to 25 min.", "Together these used 13 vCPU-hours.", "These runs were for 3 cuts of its faces together."]}}